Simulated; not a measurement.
{"formula": "Hf2Cu2Zn15", "space_group": "R-3m", "property": "optical response and colour of a metal", "method": {"name": "r²SCAN", "program": "dft", "known_error": "In our tests on 21 metals, its reflectance near 633 nm missed the measured one by 4 percentage points in the median, but by 19 to 28 in copper, TiN and AuAl₂, and in an earlier test by 38 in VN."}, "notes": ["The spectrum is that of independent particles, without local fields or spin–orbit coupling. The free electrons' damping isn't calculated, but taken as 0.1 eV. The transitions between bands are smeared by 0.1 eV, and their lifetimes, which would smooth peaks and dips, are left out.", "A reflectance is a flat surface's at normal incidence, and the colour is that of its mirror reflection in daylight. They and ε are means over polarisations. The film is free-standing and has that mean ε, and the sunlight is AM1.5G. The sphere is far smaller than the wavelength, and a value for a range is a mean over photon energy. The dip is the lowest clear local minimum from 390 to 750 nm, and its place is only rough.", "The lowest plasmon is taken as the first energy at which ε₁ rises through zero with an ε₂ under 2, or under 5 if that zero is sharp. The strongest peak of energy loss can lie far higher. Over 8 eV ε₁ often grazes zero, so the plasmon can be many eV wide, and another zero could have counted. Its energy hasn't been tested against measurement."], "structure": {"cell": {"a": 8.598, "c": 12.724}, "sites": [["Hf", "6c", 0, 0, 0.3327], ["Cu", "6c", 0, 0, 0.1024], ["Zn", "9d", 0.5, 0, 0.5], ["Zn", "18f", 0.2961, 0, 0], ["Zn", "18h", 0.1622, 0.8378, 0.4832]], "relaxed_in": "r²SCAN", "starting_structure": "a calculated one from the Alexandria database"}, "values": {"unscreened_plasma_energy_of_free_electrons_eV": 4.24, "least_unscreened_plasma_energy_over_polarisations_eV": 4.14, "polarisation_of_plasmon_and_onset": "none, as they are those of the mean ε", "lowest_plasmon_eV": 13.44, "interband_onset_eV": null, "reflectance_percent": {"450 nm": 52, "550 nm": 53, "633 nm": 55, "650 nm": 54}, "permittivity_at_633_nm": {"ε1": 2.1, "ε2": 23}, "dip_in_reflectance": {"wavelength_nm": 490, "reflectance_percent": 51}, "interband_ε2": {"0.5 eV": 92, "0.75 eV": 61, "1 eV": 38, "1.25 eV": 27, "1.5 eV": 22, "2 eV": 23, "3 eV": 21, "5 eV": 7.5}, "colour_CIELAB": {"L*": 78, "a*": 1, "b*": 1, "C*": 2}, "sunlight_absorbed_by_an_opaque_piece_percent": 40, "daylight_through_a_10_nm_film_percent": 21, "width_of_hyperbolic_range_eV": 0.0, "absorption_of_a_small_sphere_in_water_um2_per_um3": {"400 to 700 nm": 12, "700 to 1350 nm": 5.3}, "mean_interband_ε2_from_800_to_2500_nm": 44}, "ground_state": {"method": "r²SCAN", "program": "dft", "energy_above_hull_meV_per_atom": 33, "magnetic_order": "none"}, "notes_on_the_results": {"notes": ["The free electrons' plasma energy is 4.24 eV (4.1 across c and 4.4 along c). The mean ε₁ first rises through zero at 1.64 eV, but with an ε₂ of 22 that is too damped to count as a plasmon. The lowest zero that is sharp, or has little loss, is the plasmon at 13.44 eV.", "The mean ε₂ of the transitions between bands is already over 1 at 0.3 eV, the lowest energy that is looked at, so no onset is given. A clear window, in which it stays under 1 just above the plasmon, is looked for only where the plasmon lies under 5 eV.", "The absorption of a small sphere of it in water has no strong, clear peak between 0.5 and 5 eV, but rises to 54 μm² per μm³ by 5 eV. The sphere's plasmon needs ε₁ near −3.5 and a small ε₂.", "From 3.05 eV to 3.28 eV, ε₁ is negative for one polarisation and positive for another, and that is the widest of several such stretches. But to count as hyperbolic it has to be larger in size than ε₂ in both, and no such range is 0.05 eV wide. Within that stretch it comes nearest at 3.14 eV, where ε is 1.8 + 22i across c and −2.0 + 24i along c."]}, "run_times": {"this_property": ["r²SCAN single point with independent-particle optics (19 atoms, 200 k-points, 230 bands, k·p interpolation between the k-points): 4.0 min on 4 vCPUs (Intel Xeon)."]}}